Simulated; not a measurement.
{"formula": "Ba2PdO3", "space_group": "Immm", "property": "Seebeck coefficient against doping and temperature", "of": {"carriers": "electrons"}, "method": {"name": "Boltzmann equation at a constant relaxation time, on r²SCAN's bands with spin–orbit coupling", "program": "The DFT code and BoltzTraP2 26.3.1", "known_error": "In our tests on 18 doped crystals with gaps under 1 eV in r²SCAN, it missed 76 measured coefficients by 24 μV/K in the median, and nine in ten by under 100."}, "notes": ["BoltzTraP2 interpolated the bands from 630 k-points that symmetry leaves distinct, and misses further points near the edges by about 1 meV.", "The undoped values hang on the gap, and the coefficient above all on the assumption that electrons and holes have the same relaxation time.", "Each mass is that of one parabolic band with as many electrons and the same conductivity or Seebeck coefficient. Those are of the electrons alone, and count the undoped crystal's own among them.", "While one sign of carrier conducts, the coefficient depends on how the relaxation time changes with energy, and not on its length. The second set of values has scattering in proportion to the density of states, which in doped crystals missed measurements by more, nearly always falling short, and sometimes had the wrong sign.", "Doping only moves the Fermi level in the static crystal's bands, which is crude at 10²¹ per cm³. Phonon drag and polarons are left out, and whether the crystal can be so doped or so heated isn't calculated."], "caution": "Some of these results are doubtful; see the notes after them.", "structure": {"cell": {"a": 3.847, "b": 4.102, "c": 13.313}, "sites": [["Ba", "4i", 0, 0, 0.3546], ["Pd", "2a", 0, 0, 0], ["O", "2d", 0.5, 0, 0.5], ["O", "4i", 0, 0, 0.1546]], "relaxed_in": "r²SCAN", "starting_structure": "a measured one from the Crystallography Open Database"}, "values": {"net_doping_per_cm3": [1e+18, 1e+19, 1e+20, 1e+21], "seebeck_coefficient_microvolt_per_K": {"300 K": [-505, -332, -155, -46], "600 K": [-255, -300, -239, -86], "900 K": [-201, -211, -242, -113]}, "seebeck_coefficient_with_scattering_by_density_of_states_microvolt_per_K": {"300 K": [-458, -272, -102, -32], "600 K": [-290, -289, -181, -66], "900 K": [-229, -230, -213, -103]}, "seebeck_coefficient_by_axis_microvolt_per_K": {"a": {"300 K": [-294, -334, -161, -36], "600 K": [257, 146, -205, -52], "900 K": [202, 188, 11, -59]}, "b": {"300 K": [-512, -334, -158, -48], "600 K": [-297, -325, -243, -88], "900 K": [-233, -240, -253, -116]}, "c": {"300 K": [-498, -306, -123, 0], "600 K": [-358, -328, -182, -13], "900 K": [-264, -258, -200, -29]}}, "conductivity_over_relaxation_time_1e18_per_ohm_m_s": {"300 K": [0.064, 0.6, 5.8, 50], "600 K": [0.84, 1.1, 5.6, 49], "900 K": [3.6, 3.8, 6.7, 47]}, "conductivity_over_relaxation_time_by_axis_1e18_per_ohm_m_s": {"a": {"300 K": [0.0054, 0.042, 0.42, 3.8], "600 K": [0.2, 0.18, 0.42, 3.3], "900 K": [0.81, 0.79, 0.7, 2.7]}, "b": {"300 K": [0.17, 1.6, 16, 140], "600 K": [2.2, 2.9, 15, 140], "900 K": [9.6, 10, 19, 140]}, "c": {"300 K": [0.014, 0.14, 1.2, 3.5], "600 K": [0.11, 0.16, 0.83, 3.2], "900 K": [0.35, 0.37, 0.71, 2.7]}}, "undoped_seebeck_coefficient_microvolt_per_K": {"300 K": -375, "600 K": -246, "900 K": -200}, "undoped_seebeck_coefficient_with_scattering_by_density_of_states_microvolt_per_K": {"300 K": -512, "600 K": -288, "900 K": -228}, "undoped_seebeck_coefficient_by_axis_microvolt_per_K": {"a": {"300 K": 451, "600 K": 267, "900 K": 204}, "b": {"300 K": -445, "600 K": -291, "900 K": -232}, "c": {"300 K": -620, "600 K": -361, "900 K": -264}}, "undoped_conductivity_over_relaxation_time_1e18_per_ohm_m_s": {"300 K": 0.018, "600 K": 0.82, "900 K": 3.6}, "undoped_conductivity_over_relaxation_time_by_axis_1e18_per_ohm_m_s": {"a": {"300 K": 0.0049, "600 K": 0.21, "900 K": 0.82}, "b": {"300 K": 0.047, "600 K": 2.1, "900 K": 9.5}, "c": {"300 K": 0.0034, "600 K": 0.11, "900 K": 0.34}}, "undoped_carriers_of_each_sign_per_cm3": {"300 K": 2.5e+17, "600 K": 1.2e+19, "900 K": 5.6e+19}, "fermi_level_above_the_conduction_band_bottom_eV": {"300 K": [-0.09, -0.03, 0.05, 0.23], "600 K": [-0.11, -0.09, 0.01, 0.22], "900 K": [-0.1, -0.1, -0.04, 0.21]}, "conductivity_mass_in_electron_masses": {"300 K": [0.47, 0.47, 0.48, 0.56], "600 K": [0.51, 0.51, 0.51, 0.58], "900 K": [0.54, 0.54, 0.55, 0.6]}, "seebeck_mass_in_electron_masses": {"300 K": [1.3, 1.3, 1.4, 1.6], "600 K": [1.5, 1.5, 1.5, 1.5], "900 K": [1.5, 1.5, 1.5, 1.4]}, "highest_power_factor_over_relaxation_time_1e10_W_per_m_K2_s": {"300 K": 15, "600 K": 43, "900 K": 66}, "doping_at_that_power_factor_per_cm3": {"300 K": 3e+20, "600 K": 4e+20, "900 K": 6e+20}, "seebeck_coefficient_at_that_power_factor_microvolt_per_K": {"300 K": -90, "600 K": -138, "900 K": -154}, "with_a_coefficient_of_at_least_100_microvolt_per_K": {"highest_power_factor_over_relaxation_time_1e10_W_per_m_K2_s": {"300 K": 15}, "doping_at_that_power_factor_per_cm3": {"300 K": 3e+20}, "seebeck_coefficient_at_that_power_factor_microvolt_per_K": {"300 K": -100}}, "gap_of_these_bands_eV": 0.3}, "ground_state": {"method": "r²SCAN", "program": "dft", "energy_above_hull_meV_per_atom": 0, "magnetic_order": "none"}, "notes_on_the_results": {"notes": ["The undoped crystal's own electrons and holes change the coefficient by 10 μV/K or more up to 10¹⁸ per cm³ at 300 K, up to 10¹⁹ at 600 K and up to 10²⁰ at 900 K, and the second set's often at heavier doping and lower temperature too. Those values hang on the gap, and on giving electrons and holes the same relaxation time. r²SCAN usually makes a gap too narrow. HSE06 gives these bands a gap of 1.70 eV.", "The bands have a gap of 0.30 eV, against a gap of 0.29 eV without spin–orbit coupling.", "Within 0.3 eV of their bottom, the conduction bands have minima at the zone-boundary point k = (0, 0, 1) (one valley). Here k is in the reciprocal axes of the conventional cell. Valleys with a barrier of under 15 meV between them count as one.", "The values without an axis are for grains of all orientations side by side. It can conduct under 5% as well along a and along c as it does at best, so the coefficient there is of little use, and a few carriers of the other sign can set it.", "The highest power factor is sought among the dopings of 10¹⁷ to 10²¹ per cm³ that give the coefficient the carriers' own sign, and leave the Fermi level within 0.5 eV of the gap. At 300 K its coefficient is under 100 μV/K in size, so the carriers' own conduction of heat would leave a poor thermoelectric.", "The remaining notes are on the crystal's structure and ground state.", "In r²SCAN, a gap as narrow as this crystal's is often half the real one, or less."]}, "run_times": {"this_property": ["r²SCAN+SOC single point with band energies, 4 runs (6 atoms, 200 k-points): from 8 s (bands at 73 k-points) to 20 s (bands at 255 k-points) on 16 vCPUs (AMD EPYC), summing to 56 s.", "BoltzTraP2, band interpolation and Boltzmann transport (6 atoms, 5 bands, 630 irreducible k-points): 29 s on 4 vCPUs (Intel Xeon).", "BoltzTraP2, band interpolation and search for valleys (6 atoms, 5 bands, 630 irreducible k-points): 27 s on 4 vCPUs (Intel Xeon).", "Together these used 19 vCPU-minutes."]}}